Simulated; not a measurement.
{"material": "amorphous Hf₅₈Si₂₅Nb₁₇ oxide", "family": "amorphous high-κ oxides", "design": {"base": "Hf", "second": "Nb", "second_percent": 17, "third": "Si", "third_percent": 25, "fourth": null, "fourth_percent": 0, "nitrogen": 0}, "nominal_atomic_percent": {"Hf": 18.8, "Nb": 5.51, "O": 67.59, "Si": 8.1}, "method": "The learned potential PET-MAD-S 1.6 cooled 6 melts of about 101 atoms (starting temperature 4000 to 4500 K) at 88 to 98 K/ps, with its pressure corrected to DFT's, to 45% of their starting temperature, and then to 300 K in a few ps. r²SCAN+rVV10 then relaxed each glass's atoms and volume at 0 K. Springs kept the hot anions from pairing. So fast a quench leaves more disorder than a real glass has, and the composition may really crystallise or unmix. VASP then calculated the cells in r²SCAN+rVV10 at one k-point, without spin. A cell counts as relaxed if no force is over 0.15 eV/Å. A learned potential proposes how the ions follow a strain or a field, and directions in which it slides are pinned. That can leave one cell's modulus a fifth too high. The moduli are Voigt's averages, an upper bound. Neighbours are counted within 1.32 times the cation's usual distance to its three nearest anions, and their means are over the cations. The mean bond length averages each kind of bond's median. The formation energy is from the elements' crystals and molecules, whose runs had their own cutoff and k-meshes, with no correction. The electrons' responses are plain r²SCAN's. The spectrum is of independent electrons on a finer mesh, with the empty bands raised by HSE06's shift. Tauc's line is fitted where α is 30,000 to 200,000 per cm, and no gap is given where it ends well below the cells' lowest transitions. The index is at 633 nm, from ε∞ in a finite field, with that spectrum's dispersion.", "check_against_measurements": {"summary": "Against measurements on dense films and bulk glasses of oxides and oxynitrides, this method's mean error, and its root-mean-square error in a change, were: density 1% low and 5% (45 cases); Young's modulus 18% low and 21% (29 cases); index 1% high and 3% (34 cases); dielectric constant κ 3% low and 37% (76 cases); Tauc gap 13% low and 23% (31 cases, and 1 with no value). Over amorphous materials of all sorts, they were 1% high and 2% for 50 bond lengths, and 1% high and 13% for 53 coordination numbers. No formation energy or thermal conductivity was compared.", "properties": {"density": {"bar": "met", "least_change_taken_as_resolved": "12%"}, "Young's modulus": {"bar": "missed, with an error in a change of 21% (23% among films), against a bar of 11% and 64% for predicting no change", "least_change_taken_as_resolved": "26%"}, "refractive index": {"bar": "missed, with an error in a change of 4.1% among films, against a bar of 3.5% and 19% for predicting no change", "least_change_taken_as_resolved": "7%"}, "dielectric constant κ": {"bar": "missed, with an error in a change of 37% (45% among films), against a bar of 15% and 90% for predicting no change", "least_change_taken_as_resolved": "57%"}, "Tauc gap": {"bar": "missed, with an error in a change of 23%, against a bar of 9% and 39% for predicting no change", "least_change_taken_as_resolved": "26%"}, "mean bond length": {"bar": "missed, with an error in a change of 2.7% among films, against a bar of 2% and 22% for predicting no change", "least_change_taken_as_resolved": "4%"}, "mean coordination number": {"bar": "missed, with an error in a change of 13% (15% among films), against a bar of 10% and 69% for predicting no change", "least_change_taken_as_resolved": "17%"}}}, "density_g_per_cm3": {"mean": 6.527, "standard_error": 0.082, "cells": 6}, "youngs_modulus_gpa": {"mean": 101.103, "standard_error": 7.138, "cells": 6}, "refractive_index": {"mean": 1.958, "standard_error": 0.019, "cells": 4}, "static_dielectric_constant": {"mean": 14.09, "standard_error": 0.847, "cells": 4}, "tauc_gap_ev": {"mean": 4.678, "standard_error": 0.145, "cells": 4}, "mean_coordination": {"mean": 5.513, "standard_error": 0.036, "cells": 6}, "mean_bond_length_angstrom": {"mean": 1.983, "standard_error": 0.005, "cells": 6}, "formation_energy_ev_per_atom": {"mean": -3.343, "standard_error": 0.004, "cells": 6}, "reuss_lower_bound_on_youngs_modulus_gpa": 80.881, "neighbours": {"Hf": {"O": {"number": 6.167, "median_distance_angstrom": 2.092}}, "Nb": {"O": {"number": 5.5, "median_distance_angstrom": 1.947}}, "O": {"Hf": {"number": 1.71, "median_distance_angstrom": 2.092}, "Nb": {"number": 0.455, "median_distance_angstrom": 1.947}, "Si": {"number": 0.477, "median_distance_angstrom": 1.629}}, "Si": {"O": {"number": 4.0, "median_distance_angstrom": 1.629}}}, "spectrum": {"note": "Near and below the gap it includes the defect states that so fast a quench leaves.", "photon_energy_ev": [3.7, 4.2, 4.7, 5.2, 5.7, 6.2, 6.7, 7.2, 7.7], "epsilon_2": [0.0, 0.0, 0.029, 0.247, 0.889, 1.682, 2.369, 2.994, 3.56]}, "notes_on_the_results": {"remarks": ["HSE06's highest filled and lowest empty levels at Γ, which may be a defect's, lie 4.73, 4.74, 4.99, 4.45 eV apart in the cells. It puts the six levels on each side of the gap 1.15 eV further apart, on average, than r²SCAN does.", "Tauc's line is fitted to the cells' mean r²SCAN spectrum of independent electrons, raised by that much, where α is 30,000 to 200,000 cm⁻¹. α first reaches 10,000 cm⁻¹ at 4.90 eV and 100,000 cm⁻¹ at 5.70 eV.", "The cells' own indices are 1.991, 1.939, 1.915, 1.986, and those cells' mean density is 6.610 g/cm³."]}, "run_times": ["melt and quench on the learned potential PET-MAD-S 1.6 (with VASP's single points, to correct its pressure), 6 runs (98 to 102 atoms): 5,593 to 6,906 s each on 4 vCPUs (AMD EPYC, Intel Xeon).", "r²SCAN+rVV10 relaxation in VASP, 6 runs (98 to 102 atoms): 320 to 1,515 s each on 16 vCPUs (AMD EPYC, Intel Xeon).", "r²SCAN response to a field in VASP, 4 runs (98 to 102 atoms): 1,713 to 2,559 s each on 16 vCPUs (AMD EPYC).", "r²SCAN+rVV10 force constants in VASP, 4 runs (98 to 102 atoms): 525 to 975 s each on 16 vCPUs (AMD EPYC, Intel Xeon).", "r²SCAN+rVV10 elastic constants in VASP, 6 runs (98 to 102 atoms): 859 to 1,574 s each on 16 vCPUs (AMD EPYC, Intel Xeon).", "HSE06 levels in VASP, 4 runs (98 to 102 atoms): 191 to 259 s each on 16 vCPUs (AMD EPYC).", "r²SCAN optical spectrum in VASP, 4 runs (98 to 102 atoms): 487 to 907 s each on 16 vCPUs (AMD EPYC, Intel Xeon)."]}